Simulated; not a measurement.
{"material": "amorphous Ge₃₈Se₅₄S₈", "nominal_atomic_percent": {"Ge": 38.0, "S": 8.0, "Se": 54.0}, "how_its_cells_were_made": "A learned potential (a NEP) cooled 6 melts of about 100 atoms (starting temperature 1200 K) at 0.7 K/ps, under 0.3 GPa, and another, PET-MAD, annealed them. VASP, in r²SCAN+rVV10 without spin, then relaxed each glass's atoms and volume at 0 K. The melts were cooled under a load, which was chosen to bring six trial glasses near their measured densities. So fast a quench leaves more disorder than a real glass has, and the composition may really crystallise or unmix.", "cell": "Number 3 of 6. One cell's values scatter about the glass's.", "atoms_in_the_cell": {"Ge": 38, "S": 8, "Se": 54}, "structure": {"method": "A learned potential's quench, last relaxed in r²SCAN+rVV10 by our DFT code.", "cubic_cell_side_angstrom": 14.262, "positions_angstrom": {"Ge": [[12.92, 10.8, 5.97], [2.28, 2.84, 13.95], [3.42, 8.37, 12.09], [1.28, 0.05, 6.65], [4.58, 11.83, 12.32], [12.04, 1.12, 1.82], [12.14, 13.29, 11.22], [13.68, 10.53, 10.67], [9.48, 0.32, 9.17], [4.26, 2.14, 6.96], [14.08, 13.37, 3.47], [7.0, 11.85, 10.51], [6.62, 8.35, 12.79], [7.74, 7.27, 3.84], [13.87, 4.68, 1.15], [4.78, 5.73, 5.87], [1.61, 6.91, 7.41], [9.09, 5.93, 11.43], [10.53, 3.44, 13.53], [7.9, 5.16, 0.81], [11.2, 8.78, 0.22], [10.23, 3.6, 9.03], [0.76, 10.11, 4.51], [11.94, 11.95, 0.32], [4.61, 13.1, 5.84], [5.88, 1.57, 0.2], [6.14, 10.42, 3.83], [1.43, 6.11, 12.8], [1.21, 3.34, 8.22], [9.98, 10.98, 8.71], [2.97, 7.99, 3.79], [13.08, 5.03, 7.08], [11.08, 6.31, 2.93], [9.0, 12.45, 2.44], [8.64, 1.6, 2.59], [12.51, 8.24, 8.46], [5.58, 13.9, 3.62], [3.13, 13.5, 0.6]], "S": [[1.73, 4.11, 1.51], [4.43, 3.18, 13.66], [11.93, 13.83, 13.41], [14.1, 1.24, 3.03], [4.49, 13.93, 12.96], [14.22, 12.78, 10.73], [3.84, 6.32, 7.76], [6.3, 12.16, 2.34]], "Se": [[6.45, 7.4, 5.82], [1.46, 7.61, 10.95], [14.13, 10.19, 8.04], [3.56, 5.71, 3.85], [2.61, 1.51, 5.3], [8.36, 9.58, 3.78], [1.0, 4.48, 6.1], [9.46, 5.84, 4.58], [0.87, 8.36, 2.82], [1.71, 12.01, 3.15], [11.06, 11.08, 10.9], [12.92, 7.21, 6.23], [0.13, 1.25, 8.34], [13.44, 13.34, 5.8], [13.76, 6.64, 14.1], [2.59, 12.37, 6.91], [8.31, 13.72, 11.07], [11.26, 3.67, 6.71], [5.65, 0.28, 7.43], [13.29, 10.23, 13.86], [13.04, 5.01, 3.35], [12.07, 12.26, 2.71], [7.57, 0.63, 4.5], [5.78, 3.57, 5.84], [7.37, 4.8, 12.78], [11.25, 5.03, 11.83], [7.03, 3.36, 2.14], [2.55, 9.01, 5.91], [4.29, 1.04, 2.16], [6.81, 11.02, 12.82], [6.68, 6.98, 1.7], [8.47, 2.1, 8.09], [1.33, 3.89, 12.02], [7.78, 10.23, 9.06], [9.75, 11.03, 0.33], [10.63, 2.51, 3.34], [3.41, 2.98, 9.01], [4.41, 9.45, 2.54], [8.83, 0.06, 0.83], [10.24, 5.64, 0.73], [11.39, 1.18, 10.35], [2.86, 10.48, 13.15], [10.55, 9.23, 7.3], [12.85, 2.85, 0.03], [8.96, 8.22, 11.96], [1.35, 0.71, 14.01], [8.69, 5.59, 9.16], [13.95, 4.8, 9.34], [11.53, 8.59, 2.74], [3.4, 6.81, 13.91], [10.1, 13.0, 7.52], [5.93, 11.13, 6.07], [4.7, 12.08, 9.98], [5.28, 8.21, 10.71]]}}, "density": {"method": "The volume that VASP's r²SCAN+rVV10 gave after the learned potential's quench.", "known_error": "It was about 4% under the measured density in 32 chalcogenide glasses and films.", "g_per_cm3": 4.17}, "thermal_conductivity": {"method": "Calculated by the harmonic theory of Allen and Feldman, in r²SCAN+rVV10 without spin, by our plane-wave PAW DFT code. That relaxed the cell's atoms again at its volume, to 0.003 eV/Å, and found its force constants by perturbation theory, at 300 eV and Γ. They were interpolated to 4×4×4 wavevectors, with the long-ranged forces of the Born charges. A mode's diffusivity sums its couplings to the others by the heat flux, and we gave that sum's delta function a Gaussian's standard deviation of 0.43 meV, which is four spacings of the lower half of the modes. The modes have Bose–Einstein statistics, and the structure is frozen at every temperature. Anharmonicity, the long free paths of sound waves, any electrons' heat and a film's interfaces are left out.", "known_error": "It usually reads low, and it failed its check on changes. For about 35 chalcogenide glasses and films at room temperature, it gave a median of about 0.75 of the measured value, and 0.6 to 1.15 for eight in ten. Most bulk selenides read about 0.7, as did Ge₂Sb₂Te₅, the best-measured film, while one laboratory's films and two Te-rich glasses mostly read high. It followed the changes among bulk Ge–Ga–Se glasses, but among like tellurides it did worse than assuming none. Other temperatures are unchecked, and many such glasses soften or crystallise below 600 K.", "at_300_k_w_per_m_k": 0.176, "along_x_y_and_z_at_300_k_w_per_m_k": [0.183, 0.233, 0.111], "by_temperature_w_per_m_k": {"100 K": 0.155, "150 K": 0.166, "200 K": 0.171, "250 K": 0.174, "300 K": 0.176, "400 K": 0.177, "500 K": 0.178, "600 K": 0.179}}, "dielectric_response": {"method": "Perturbation theory in r²SCAN+rVV10 by our DFT code, on one shifted k-point, with the ions' part from the harmonic modes at Γ. One soft mode can dominate that part in a cell.", "known_error": "These weren't checked against measurements, and defect levels in a quenched cell's gap can inflate them. In 99 chalcogenide cells the electronic constant was a median 6% above that of a method in VASP, and the static one 9%.", "electronic_dielectric_constant": 7.04, "static_dielectric_constant": 11.7, "mean_born_charges_e": {"Ge": 2.38, "S": -1.84, "Se": -1.4}}, "run_times": ["r²SCAN+rVV10 relaxation, perturbation theory with a field and Allen–Feldman sums in our DFT code (100 atoms): 914 s on 16 vCPUs (AMD EPYC)."]}